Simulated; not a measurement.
{"formula": "DyPS4", "space_group": "I4_1/acd", "property": "point defect", "of": {"defect": "O on S's site", "site": ["S", "32g", 0.0661, 0.0042, 0.8394]}, "method": {"name": "DD-RSH-CAM supercell at one k-point, with the atoms held where r²SCAN left them after a search in PBEsol, and corrected for its size", "program": "VASP 6.6.1, with our DFT code for the band gap and the permittivities, and pydefect 0.10.1 for the correction"}, "notes": ["VASP then ran DD-RSH-CAM on five of the defect's structures and on the perfect cell, with the atoms held. Those are the states that were stable in r²SCAN or might become so, and the hybrid hasn't tested any other charge. The valence-band top is the perfect cell's highest level, moved by r²SCAN's step from its k-point to the true top, and the gap of 3.7 eV is DD-RSH-CAM's by our DFT code. The 4f electrons of Dy are held in the core, so any band edge, level or trapping that they would bring is left out. DD-RSH-CAM's share of exact exchange falls from 100% at short range to 18% at long range, which is the inverse of the crystal's electronic permittivity, and is half way between at 0.4 Å.", "An electron that might trap itself beside it wasn't sought.", "The remaining notes are on the crystal's structure and ground state.", "Dy is calculated as trivalent, with its 4f electrons held in the core, so their moment and levels are left out. Its PAW file is pslibrary's, regenerated with an added f projector that was set by agreement with VASP.", "The gap in r²SCAN is usually too narrow, but the 4f levels that are left out, above all Pr's and Tb's, can really lie inside a wide gap, and make the real one narrower still."], "caution": "Some of these results are doubtful; see the notes after them.", "values": {"stable_charges": null, "transition_levels": null}, "structure": {"origin_choice": 2, "cell": {"a": 10.723, "c": 19.05}, "sites": [["Dy", "8a", 0, 0.25, 0.375], ["Dy", "8b", 0, 0.25, 0.125], ["P", "16e", 0.0376, 0, 0.25], ["S", "32g", 0.0661, 0.0042, 0.8394], ["S", "32g", 0.0878, 0.1134, 0.0033]], "relaxed_in": "r²SCAN", "starting_structure": "a measured one from the Crystallography Open Database"}, "ground_state": {"method": "r²SCAN", "program": "our DFT code", "energy_above_hull_meV_per_atom": 0, "magnetic_order_without_4f_moments": "none"}, "notes_on_the_results": {"notes": ["Charges from +2 to −2 were calculated, in a supercell of 48 atoms whose images lie 10.7 Å apart. There, at one mean-value k-point, away from Γ, VASP relaxed 19 defect structures with PBEsol, and then, with r²SCAN, the best at each charge that the defect held. A relaxation stops, often at its first step in the second functional, once it is predicted to gain under 4 meV more in the first or 8 meV in the second, and that gain is counted. One that runs out of steps may have up to 50 meV left. The size correction (after Kumagai and Oba) uses a static permittivity of 10.3 to 11.7 by axis. Of two sites it is on the one that is lowest at a charge of 0, by 0.09 eV in PBEsol. Its other charges were started only there, and on another site its levels may differ.", "Its levels in DD-RSH-CAM aren't settled, since at a charge of −1 a carrier has a wide orbital, which in so small a cell gains up to 0.3 eV too much by exchange with itself.", "Counting from the valence-band top, the study from r²SCAN's energies, in HSE06's gap of 3.2 eV, has (+1/0) at 0.26 eV. That puts (+1/0) 2.95 eV below HSE06's conduction-band bottom. That study's energy at a charge of +1 isn't plain r²SCAN's, whose self-interaction tends to spread a carrier. The trapped hole's energy is taken from its orbital, as calculated in the same structure without that carrier. Not all of that study's levels are settled.", "These further numbers aren't settled. By DD-RSH-CAM's own states, at +1, 0, −1 and −2, (+1/0) lies 0.34 eV above the valence-band top, and (0/−1) lies 0.21 eV below the conduction-band bottom. The energy of so spread an electron depends on the cell. At its one k-point, the perfect crystal's lowest empty level lies 0.10 eV above the conduction-band bottom, and the electron gains up to 0.32 eV by exchange with itself."], "on_the_method": {"known_error": "This sort of defect wasn't checked systematically, but donors' levels deeper than 0.1 eV were 0.4 eV from measured ones on average, and anion vacancies' 0.2 eV."}}, "run_times": {"this_property": ["Our DFT code, r²SCAN DFPT permittivity and Born charges with their ground state (48 atoms, 16 k-points, 16-point k-mesh for the field's response in a reduced basis): 7.7 min on 16 vCPUs (AMD EPYC).", "Our DFT code, RPA@r²SCAN dielectric matrix at one q-point with its ground state (48 atoms, 1 k-point, 4,569 empty bands, 100 eV screening cutoff): 5.0 min on 16 vCPUs (AMD EPYC).", "Our DFT code, DD-RSH-CAM single point (48 atoms, 2×2×2 k-mesh): 3.8 min on 32 vCPUs (Intel Xeon).", "Our DFT code, DD-RSH-CAM's screened stand-in single point with band energies (48 atoms, 2×2×2 k-mesh, bands at 2 k-points): 8.0 min on 32 vCPUs (Intel Xeon).", "Our DFT code, r²SCAN single point (48 atoms, 16 k-points): 21 s on 4 vCPUs (Intel Xeon).", "Our DFT code, HSE06 single point with band energies (48 atoms, 2×2×2 k-mesh, bands at 2 k-points): 3.8 min on 32 vCPUs (AMD EPYC).", "Our DFT code, r²SCAN single point with band energies (48 atoms, 16 k-points, bands at 4 k-points): 16 s on 16 vCPUs (AMD EPYC).", "Our DFT code, r²SCAN DFPT Γ-point phonons, permittivity and Born charges with their ground state (48 atoms, 16 k-points, 16-point k-mesh for the field's response in a reduced basis): 17 min on 32 vCPUs (AMD EPYC).", "pydefect, finite-size charge corrections, 33 runs: 2 to 5 s each on 4 vCPUs, summing to 78 s.", "Its runs, timed or not, include those on the perfect crystal, and the semilocal search for the defect's structures."]}}